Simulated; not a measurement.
{"formula": "Ba3CuSb2O9", "space_group": "C2/m", "property": "lattice thermal conductivity", "of": {"temperature_K": 300}, "method": {"name": "harmonic phonons by finite displacements in r²SCAN", "program": "Our DFT code for the forces and phonopy 4.13 for the interpolation, with our own scripts for the force constants and sums", "known_error": "In our tests of r²SCAN, 11 of 136 crystals with a measured structure had an imaginary mode, and in 7 crystals whose lowest mode was at 20i to 73i cm⁻¹, VASP's lay within 9 cm⁻¹ of it."}, "notes": ["Wavevectors q are in the reciprocal axes of the conventional cell.", "The values leave out spin–orbit coupling.", "The remaining notes are on the crystal's structure and ground state.", "r²SCAN can choose the wrong magnetic order, or give one to a crystal that really has none."], "caution": "Some of these results are doubtful; see the notes after them.", "structure": {"cell": {"a": 9.906, "b": 5.826, "c": 7.114, "beta": 92.2}, "sites": [["Ba", "2a", 0, 0, 0], ["Ba", "4i", 0.3355, 0, 0.3453], ["Cu", "2c", 0, 0, 0.5], ["Sb", "4i", 0.3297, 0, 0.8282], ["O", "2b", 0, 0.5, 0], ["O", "4e", 0.25, 0.25, 0], ["O", "4i", 0.1592, 0, 0.6755], ["O", "8j", 0.0933, 0.2584, 0.3222]], "relaxed_in": "r²SCAN", "starting_structure": "a calculated one from the Alexandria database"}, "values": {"conductivity_W_per_m_K": null}, "ground_state": {"method": "r²SCAN", "program": "our DFT code", "energy_above_hull_meV_per_atom": 7, "magnetic_order": "antiferromagnetic"}, "notes_on_the_results": {"notes": ["No conductivity was calculated, since the Boltzmann equation needs every phonon to be real.", "There are imaginary modes at 1 of the 6 wavevectors that were calculated. The lowest calculated mode is 49i cm⁻¹ at q = (0, 0, 1/2). It has 48% of its kinetic energy on Sb, 28% on Ba and 23% on O, and moves the atoms mostly along b. O moves furthest. So the crystal would distort at 0 K, unless zero-point motion prevents it. Heat can make such a structure stable, which harmonic phonons can't show.", "The remaining notes are on the crystal's structure and ground state.", "The crystal's relaxation began in space group P-3m1 with 15 atoms in the primitive cell, and didn't keep that symmetry.", "Against the structure on which the magnetic orders were first compared, the lowest one's relaxation strains the crystal by up to 2.3% and shifts atoms by up to 0.11 Å.", "The ground state's band edges weren't searched for again with spin–orbit coupling, so its gap with that may be too wide.", "Without a U, the gap in r²SCAN of a compound with moments on an open d shell can be several times too narrow."]}, "run_times": {"this_property": ["Our DFT code, r²SCAN single point, 131 runs (spin-polarised): from 44 s (30 atoms, 144 k-points) to 2.5 min (60 atoms, 72 k-points) on 16 vCPUs, summing to 3.5 h.", "Our DFT code, PBEsol+U single point, 2 runs (30 atoms, 24 k-points, spin-polarised): 23 to 25 s each on 4 vCPUs (AMD EPYC).", "Our DFT code, PBEsol+U single point, 2 runs (30 atoms, spin-polarised): 28 s (96 k-points) and 33 s (128 k-points) on 16 vCPUs (AMD EPYC).", "Our DFT code, PBEsol+U search for the lowest filling of the orbitals (30 atoms, 8 k-points, spin-polarised, light settings): 82 s on 4 vCPUs (AMD EPYC).", "Our DFT code, PBEsol+U relaxation (30 atoms, 48 k-points, spin-polarised, 6 steps): 26 s on 16 vCPUs (AMD EPYC).", "Our DFT code, PBEsol+U single point with band energies, 2 runs (30 atoms, 96 k-points, spin-polarised): 36 s (bands at 25 k-points) and 68 s (bands at 117 k-points) on 16 vCPUs (AMD EPYC).", "Our DFT code, PBEsol+U DFPT permittivity and Born charges with their ground state (30 atoms, 96 k-points, further k-points of its own for the field's response, spin-polarised): 8.2 min on 16 vCPUs (AMD EPYC).", "phonopy, phonon spectrum and thermal properties from given force constants (15 atoms): 5 s on 4 vCPUs (AMD EPYC).", "phonopy, phonon density of states from given force constants (15 atoms): 2 s on 4 vCPUs (AMD EPYC).", "Together these used 60 vCPU-hours."]}}